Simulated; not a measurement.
{"formula": "CdF2", "space_group": "Fm-3m", "property": "the electronic and static permittivities, Born charges and optical vibrations at Γ", "method": {"name": "the dielectric response, starting from the crystal as relaxed in B3LYP", "program": "our DFT code", "run_in": "B3LYP", "as_run": ["Our DFT code calculated the response to a field and the vibrations at Γ by perturbation theory in B3LYP, for the relaxed crystal."], "by_quantity": ["birefringence: B3LYP, of the electrons alone, at long wavelengths; in size", "refractive index: B3LYP, of the electrons alone, at long wavelengths"], "in_general": "Perturbation theory gives the electronic permittivity and, except in most magnets, the Born charges. Where it can't take the ground state's functional, another stands in. Harmonic vibrations give the ions' part. Against measurements, r²SCAN's electronic permittivity was typically 5% off (HSE06's 2%), at worst 31% high or 66% low, and the top frequency 3%. Across 120 crystals, r²SCAN's static permittivity was typically 4% off below 20, and 21% above. Our DFT code gives the electrons' response and force constants. A repeat uses VASP. Our own scripts take slopes where runs give only forces or Berry phases, impose symmetry and sum rules, find the modes, and apply Gonze and Lee's formulas."}, "notes": ["Our DFT code calculated the response to a field and the vibrations at Γ by perturbation theory in B3LYP, for the relaxed crystal."], "structure": {"cell": {"a": 5.46}, "sites": [["Cd", "4a", 0, 0, 0], ["F", "8c", 0.25, 0.25, 0.25]], "relaxed_in": "B3LYP", "starting_structure": "a measured one from the Crystallography Open Database"}, "values": {"electronic_permittivity": 2.53, "static_permittivity": 9.2, "refractive_index": 1.591, "birefringence": 0, "lowest_optical_vibration_at_Γ_in_cm⁻¹": 197, "highest_vibration_at_Γ_without_the_longitudinal_shift_in_cm⁻¹": 295, "highest_vibration_at_Γ_with_the_longitudinal_shift_in_cm⁻¹": 376}, "notes_on_the_results": {"notes": ["Electronic permittivity ε∞, with the ions held: 2.53. Well below the gap and above the vibrations, the mean gives a refractive index of 1.591.", "Born charges in e, as means over directions: Cd +2.47, F −1.23.", "Static permittivity, with the ions free and the cell held: 9.22. The ions' part comes from the vibration at 197 cm⁻¹, whose kinetic energy is 75% F and 25% Cd.", "Optical vibrations at Γ, without the longitudinal shift, in cm⁻¹: 197* (×3), 295 (×3). Those marked * are infrared-active. The lowest one's kinetic energy is 75% F and 25% Cd, and the highest one's 100% F. With the field that a long polar wave brings, the highest frequency in any direction is 376 cm⁻¹, and that vibration's kinetic energy is 75% F and 25% Cd."]}, "run_times": {"this_calculation": ["Our DFT code, B3LYP DFPT Γ-point phonons with their ground state (3 atoms, 6×6×6 k-mesh): 28 s on 16 vCPUs (Intel Xeon).", "Our DFT code, B3LYP single point (3 atoms, 4×4×4 k-mesh): 3 s on 16 vCPUs (Intel Xeon).", "Our DFT code, B3LYP DFPT permittivity and Born charges with their ground state (3 atoms, 4×4×4 k-mesh): 5 s on 16 vCPUs (Intel Xeon).", "Together these used 9.6 vCPU-minutes."]}}